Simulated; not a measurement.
{"reaction": "[SbF(OH)₂(H₂O)] + HF ⇌ [SbF₂(OH)(H₂O)₂]", "what": "Exchange of hydroxide, oxide or water for HF, to give Sb(III) with 2 × fluoride, at a net charge of 0", "ligand": {"name": "fluoride", "as_a_neutral_molecule": "HF", "SMILES_without_its_movable_protons,_and_with_its_donors_numbered": "[F-:1]"}, "about": "An equilibrium in water at 25 °C and infinite dilution, of the sort that decides what wet etches, cleans and polishes dissolve and keep in solution. A complex here has one central atom, and is given in its lowest form found, with whatever number of bound waters that has. Ions and ligands are crossed to fill series, so many of these species would really precipitate, polymerise or react further, or form too slowly to be seen, and none of that is considered.", "series": ["Exchange of hydroxide, oxide or water for HF, to give M(III) with 2 × fluoride, at a net charge of 0", "Exchange of hydroxide, oxide or water for L, with a charge of 0, to give Sb(III) with 2 × L, at a net charge of 0", "Exchange of hydroxide, oxide or water for HF, to give Sb(III) with n × fluoride, at a net charge of 0", "Exchange of hydroxide, oxide or water for HF, to give Sb(III) with 2 × fluoride, at a net charge of q"], "method": {"solvent": "There are two models of the water, both inside a continuum. The fuller one gives each solute 12 explicit outer waters, beyond any that are bound to its centre. The other has no outer waters. The continuum has no hydrogen bonds, and hydrates small or highly charged ions too weakly, so without outer waters a reaction that neutralises charge is often too favourable by many powers of ten.", "structures": "The learned potential OrbMol-v2, with a cheap continuum and corrections from DFT, searched the number of bound waters, the donors, the protons' places, the shape and the conformation. The lowest forms were then relaxed in B3LYP-D4 by PySCF, in C-PCM water with SMD's radii, with def2-SVP on H to F, def2-TZVP on heavier atoms (less the main groups' f functions), and diffuse functions on N, chalcogens and halogens. They were ranked by their free energy in ωB97M-V, the main method, less 8 kJ/mol for each bound water, which is our estimate of its gain from outer waters. The lowest was given outer waters, as were any close second and any likely form with one or two more bound waters, which may last only among outer ones. The lowest of those was then taken, by that method and the potential's vibrations, or by DFT's own where those were in doubt. It's used in every method. The model with no outer waters uses the form from which that cluster was begun, which needn't be its own lowest. Except under its clusters, a species is described below as it is with no outer waters.", "outer_waters": "The learned potential searched about 250 arrangements of the outer waters on that form, and B3LYP-D4 relaxed the whole of the likeliest cluster in which the solute keeps its protons and ligands. Its vibrations are from one-sided differences of DFT's forces, less the potential's estimate of their anharmonic error. A solute X has the chemical potential of X(H₂O)₁₂, less that of (H₂O)₁₂ at a twelfth of the liquid's concentration. One minimum so stands for the liquid's many arrangements. Bound waters may come off as it relaxes, which leaves more than 12 outer ones, and those further ones are subtracted at water's own chemical potential. The solute's conformation isn't searched again among the waters, so it may keep an inner hydrogen bond that they would really open. A free ligand, or an ion with only water's ligands, usually has the mean of two or three independent searches. Any CCSD(T) value with outer waters is ωB97M-V's, plus what CCSD(T) changes in the reaction without them, in which each proton is for this counted as H₃O⁺ less H₂O. There is none if a species has another form among the waters.", "free_energies": "All methods share the terms for nuclear motion: a rigid rotor with B3LYP-D4's unscaled harmonic vibrations, from differences of its forces, with Grimme's free-rotor entropy for modes under about 100 cm⁻¹. Small imaginary wavenumbers, which waters' nearly free turns often give, count as real. The terms include the spin's multiplicity and the symmetry number, which for a complex and its clusters is that of its donors on the nearest ideal polyhedron, halved if it's chiral and its ligand isn't. A linear complex has the whole molecule's, if that is larger. Other forms, conformers and orbital degeneracy aren't counted. Solutes are at 1 mol/L, and water is the pure liquid.", "energies": "Final energies are single points by PySCF, in the def2-TZVPD basis with density fitting, in SMD's continuum of water at 25 °C, with SMD18's radii for Br and I and at least 2 Å for each metal. Elements past Kr have def2's scalar-relativistic core potentials, and there is no other relativity, no spin–orbit coupling and no counterpoise correction. The second continuum is C-PCM, with 1.2 times the van der Waals radii (1.32 Å for H, and at least 2.4 Å for metals) and no surface tensions. The values in a vacuum are on the same structures. There most ions with two or more negative charges don't bind their last electrons, which only the basis holds in. CCSD(T) is a composite estimate of its basis limit in a vacuum, with ωB97M-V's solvation energy added: Hartree–Fock in quadruple zeta, MP2's correlation extrapolated from triple and quadruple zeta (both by PySCF), and Psi4's DLPNO-CCSD(T) less its local MP2 in triple zeta, with its normal cut-offs, but for a tight one on pairs and looser ones on triples. The bases are jun-cc-pV(n+d)Z for H, B to F and Al to Cl, cc-pwCVnZ for the d block, and aug-cc-pwCVnZ less its highest diffuse shell for the heavier p block, with core potentials from Cu on. The d block's outer cores and the heavier p block's d shells are correlated, and other cores are frozen. On 14 small reactions of ours, the local approximation was 0.014 eV (0.6% of their mean size) from canonical CCSD(T) on average, and at most 0.04 eV (3%), and bound every complex a little too weakly.", "water": "With outer waters, a water molecule's chemical potential is the step from (H₂O)₁₂ to (H₂O)₁₃, by the means of about 16 searches of each. Without them, it's that of one molecule in the continuum, at 55.34 mol/L.", "properties": "Charges, spins and Wiberg's bond orders are of ωB97M-V's orbitals in SMD, in intrinsic atomic orbitals that are built on the free atoms' Hartree–Fock orbitals. The frontier levels are that calculation's too, where the lowest empty one is often a diffuse state, and the dipole is about the centre of mass.", "tests": "Of 464 species that were searched again with twice the starts, 13 came out over 14 kJ/mol lower with outer waters, which is 2.5 powers of ten in a constant, and 13 as much higher. The largest fall was 25 kJ/mol. Of 925 searches of outer waters on ions that had several, 1 ended over 25 kJ/mol above their middle one, or the lower of two. Such a stray is left out, but wouldn't be noticed in a complex with a ligand, which nearly always has only one. In 189 reactions with no outer waters, ωB97M-V/def2-QZVPPD was 2.9 kJ/mol from the main method on average (4.2% of their free energies' mean size). In 189 reactions with no outer waters, ωB97M-V by Psi4 was 0.9 kJ/mol from the main method on average (1.3% of their free energies' mean size).", "runs": "The runs below include those on rival forms, whose warnings needn't apply to the forms that are used."}, "doubts": ["Some of these results are doubtful; see the notes after them."], "results": [{"model": "with 12 outer waters", "equation": "[SbF(OH)₂(H₂O)] + HF ⇌ [SbF₂(OH)(H₂O)₂]", "known_error": "We found too few measured constants of this sort to check it. As a rough guide, this is the check of our binding constants. Against 553 binding constants that were measured, or follow from measured constants, ωB97M-V's values with 12 outer waters were 2.5 powers of ten off on average (50% of their mean size), with a mean error of +1.8.", "scatter": "Independent searches of one solute's outer waters scatter by about 6 kJ/mol, which here is a standard deviation of about 1.5 in the value.", "log₁₀ K of exchange": {"ωB97M-V": 3.9, "PBE0-D3(BJ)": 2.1, "r²SCAN-D4": 2.2, "CCSD(T)": 2.4}, "agreement": "The 4 methods agree in sign, and span 1.8, or 46% of ωB97M-V's value. They share the structures and the model of the water, whose errors aren't in that spread."}, {"model": "with no outer waters", "equation": "[SbF(OH)₂(H₂O)] + HF ⇌ [SbF₂(OH)(H₂O)₂]", "known_error": "We found too few measured constants of this sort to check it. As a rough guide, this is the check of our binding constants. Against 553 binding constants that were measured, or follow from measured constants, ωB97M-V's values with no outer waters were 9.3 powers of ten off on average (185% of their mean size), with a mean error of +9.3.", "log₁₀ K of exchange": {"ωB97M-V": 4.2, "PBE0-D3(BJ)": 3.9, "r²SCAN-D4": 4.6, "LC-ωPBE-D3(BJ)": 4.0, "CCSD(T)": 2.7}, "agreement": "The 5 methods agree in sign, and span 1.9, or 45% of ωB97M-V's value. They share the structures and the model of the water, whose errors aren't in that spread.", "in_another_continuum": {"ωB97M-V in C-PCM": 5.0}}], "free_energy's_parts_kJ_per_mol": {"ωB97M-V energy in a vacuum": -61.5, "ωB97M-V SMD solvation": 3.7, "B3LYP-D4 nuclear motion, with spin and symmetry": 33.7, "total with no outer waters": -24.1, "ωB97M-V change to the model with outer waters": 1.7, "total with 12 outer waters": -22.4}, "species": [{"species": "[SbF(OH)₂(H₂O)]", "spin": "singlet", "coordination_number": 4, "shape": "seesaw", "opposite_each_other": ["F and H₂O"], "bonds_to_the_centre": [{"donor": "F", "B3LYP-D4_lengths_Å": [2.021], "ωB97M-V_bond_orders": [0.5]}, {"donor": "OH", "B3LYP-D4_lengths_Å": [2.015, 2.015], "ωB97M-V_bond_orders": [0.7, 0.7]}, {"donor": "H₂O", "B3LYP-D4_lengths_Å": [2.61], "ωB97M-V_bond_orders": [0.16]}], "ωB97M-V_charges_e": {"Sb": 1.68, "F": -0.69, "OH, on average": -0.54, "H₂O": 0.1}, "most_positive_proton": {"on": "O", "ωB97M-V_charge_e": 0.426, "B3LYP-D4_bond_length_Å": 0.971}, "ωB97M-V_levels_eV": {"highest filled": -10.003, "lowest empty": 0.866}, "ωB97M-V_dipole_D": 11.76, "ωB97M-V_SMD_solvation_energy_kJ_per_mol": -137.4, "CCSD_T1_diagnostic": 0.0157, "B3LYP-D4_zero_point_energy_kJ_per_mol": 132.7, "symmetry_number": 1, "searched": {"relaxations by the learned potential": 264, "constitutions ranked by DFT": 6, "forms that DFT began to relax": 9}, "other_forms": [{"form": "[SbF(OH)₂]", "spin": "singlet", "shape": "trigonal pyramidal", "donors": {"F": 1, "OH": 2}, "free_energy_above_it_with_no_outer_waters_kJ_per_mol": {"ωB97M-V": -7.7, "PBE0-D3(BJ)": -8.3, "r²SCAN-D4": -5.8, "LC-ωPBE-D3(BJ)": -9.9}}, {"form": "[SbF(OH)₂(H₂O)₂]", "spin": "singlet", "shape": "square pyramidal", "donors": {"F": 1, "OH": 2, "H₂O": 2}, "free_energy_above_it_with_no_outer_waters_kJ_per_mol": {"ωB97M-V": 10.4, "PBE0-D3(BJ)": 11.0, "r²SCAN-D4": 10.0, "LC-ωPBE-D3(BJ)": 12.6}}], "forms_compared_with_outer_waters": {"about": "Each is from its own search, and as DFT left it. Their free energies are by ωB97M-V and the learned potential's vibrations, and are unsure by about 10 kJ/mol. ", "forms": [{"form": "[SbF(OH)₂(H₂O)]", "spin": "singlet", "shape": "seesaw", "donors": {"F": 1, "OH": 2, "H₂O": 1}, "free_energy_kJ_per_mol": 0}, {"form": "[SbF(OH)₂]", "spin": "singlet", "shape": "trigonal pyramidal", "donors": {"F": 1, "OH": 2}, "free_energy_kJ_per_mol": 2}]}, "its_clusters_with_outer_waters": [{"hydrogen_bonds_given_to_the_outer_waters": 4, "hydrogen_bonds_taken_from_them": 4, "ωB97M-V_charge_on_them_e": 0.0, "B3LYP-D4_bonds_to_the_centre_Å": {"F": [2.081], "OH": [2.002, 2.021], "H₂O": [2.451]}, "ωB97M-V_chemical_potential_less_that_with_no_outer_waters_kJ_per_mol": 12.1}]}, {"species": "HF", "spin": "singlet", "most_positive_proton": {"on": "F", "ωB97M-V_charge_e": 0.511, "B3LYP-D4_bond_length_Å": 0.936}, "ωB97M-V_most_negative_donor's_charge_e": -0.51, "ωB97M-V_levels_eV": {"highest filled": -14.327, "lowest empty": 2.126}, "ωB97M-V_dipole_D": 2.17, "ωB97M-V_SMD_solvation_energy_kJ_per_mol": -17.9, "CCSD_T1_diagnostic": 0.01, "B3LYP-D4_zero_point_energy_kJ_per_mol": 23.4, "symmetry_number": 1, "searched": {"relaxations by the learned potential": 88, "constitutions ranked by DFT": 1, "forms that DFT began to relax": 1}, "its_clusters_with_outer_waters": [{"hydrogen_bonds_given_to_the_outer_waters": 1, "hydrogen_bonds_taken_from_them": 2, "ωB97M-V_charge_on_them_e": 0.17, "ωB97M-V_chemical_potential_less_that_with_no_outer_waters_kJ_per_mol": -12.1}, {"hydrogen_bonds_given_to_the_outer_waters": 1, "hydrogen_bonds_taken_from_them": 1, "ωB97M-V_charge_on_them_e": 0.16, "ωB97M-V_chemical_potential_less_that_with_no_outer_waters_kJ_per_mol": -9.1}, {"hydrogen_bonds_given_to_the_outer_waters": 1, "hydrogen_bonds_taken_from_them": 2, "ωB97M-V_charge_on_them_e": 0.17, "ωB97M-V_chemical_potential_less_that_with_no_outer_waters_kJ_per_mol": -8.6}]}, {"species": "[SbF₂(OH)(H₂O)₂]", "spin": "singlet", "coordination_number": 5, "shape": "distorted square pyramidal", "opposite_each_other": ["F and H₂O", "F and H₂O"], "bonds_to_the_centre": [{"donor": "F", "B3LYP-D4_lengths_Å": [2.014, 2.025], "ωB97M-V_bond_orders": [0.51, 0.5]}, {"donor": "OH", "B3LYP-D4_lengths_Å": [2.005], "ωB97M-V_bond_orders": [0.72]}, {"donor": "H₂O", "B3LYP-D4_lengths_Å": [2.66, 2.699], "ωB97M-V_bond_orders": [0.15, 0.13]}], "ωB97M-V_charges_e": {"Sb": 1.72, "F, on average": -0.68, "H₂O, on average": 0.08, "OH": -0.53}, "most_positive_proton": {"on": "O", "ωB97M-V_charge_e": 0.423, "B3LYP-D4_bond_length_Å": 0.971}, "ωB97M-V_levels_eV": {"highest filled": -10.187, "lowest empty": 0.783}, "ωB97M-V_dipole_D": 13.25, "ωB97M-V_SMD_solvation_energy_kJ_per_mol": -151.6, "CCSD_T1_diagnostic": 0.0148, "B3LYP-D4_zero_point_energy_kJ_per_mol": 164.3, "symmetry_number": 1, "searched": {"relaxations by the learned potential": 264, "constitutions ranked by DFT": 9, "forms that DFT began to relax": 8}, "other_forms": [{"form": "[SbF₂(OH)(H₂O)]", "spin": "singlet", "shape": "seesaw", "donors": {"F": 2, "H₂O": 1, "OH": 1}, "free_energy_above_it_with_no_outer_waters_kJ_per_mol": {"ωB97M-V": -10.6, "PBE0-D3(BJ)": -10.5, "r²SCAN-D4": -9.3, "LC-ωPBE-D3(BJ)": -12.9}}, {"form": "[SbF₂(OH)]", "spin": "singlet", "shape": "trigonal pyramidal", "donors": {"F": 2, "OH": 1}, "free_energy_above_it_with_no_outer_waters_kJ_per_mol": {"ωB97M-V": -17.3, "PBE0-D3(BJ)": -17.9, "r²SCAN-D4": -13.6, "LC-ωPBE-D3(BJ)": -21.8}}], "B3LYP-D4_harmonic_wavenumbers_cm⁻¹": "47 58 85 101 110 120 137 145 153 200 216 236 309 337 372 402 450 478 553 880 1570 1572 3750 3754 3775 3829 3833", "B3LYP-D4_atoms_Å": "Sb 0.000 0.000 0.000; F -1.931 0.354 0.448; F 0.452 1.353 1.438; O 2.610 -0.407 0.315; O -0.103 -1.462 1.369; O -1.240 -1.867 -1.503; H -0.641 -2.146 -2.215; H 2.850 -0.601 1.236; H 0.724 -1.970 1.405; H 2.899 -1.188 -0.186; H -1.372 -2.666 -0.968", "forms_compared_with_outer_waters": {"about": "Each is from its own search, and as DFT left it. Their free energies are by ωB97M-V and the learned potential's vibrations, and are unsure by about 10 kJ/mol. ", "forms": [{"form": "[SbF₂(OH)(H₂O)₂]", "spin": "singlet", "shape": "square pyramidal", "donors": {"F": 2, "H₂O": 2, "OH": 1}, "free_energy_kJ_per_mol": 0}, {"form": "[SbF₂(OH)(H₂O)]", "spin": "singlet", "shape": "seesaw", "donors": {"F": 2, "H₂O": 1, "OH": 1}, "free_energy_kJ_per_mol": 13}]}, "its_clusters_with_outer_waters": [{"hydrogen_bonds_given_to_the_outer_waters": 5, "hydrogen_bonds_taken_from_them": 4, "ωB97M-V_charge_on_them_e": 0.11, "B3LYP-D4_bonds_to_the_centre_Å": {"F": [2.045, 2.141], "OH": [1.994], "H₂O": [2.364, 2.691]}, "ωB97M-V_chemical_potential_less_that_with_no_outer_waters_kJ_per_mol": 3.9}], "the_first_cluster's_B3LYP-D4_atoms_Å": "Sb 0.000 0.000 0.000; F -1.282 0.823 -1.505; F -0.268 1.786 0.959; O 0.901 -0.785 2.039; O -1.698 -0.591 0.862; O -0.247 -2.500 -0.965; H -0.893 -2.287 -1.683; H 0.301 -0.631 2.830; H -1.779 -1.570 0.954; H 1.776 -0.365 2.246; H -0.776 -2.948 -0.273; O -4.878 -1.657 2.649; H -4.626 -0.762 2.316; H -4.882 -2.216 1.840; O -2.530 -2.495 3.729; H -2.696 -3.057 4.501; H -3.427 -2.189 3.420; O -3.846 0.719 1.678; H -4.155 1.066 0.816; H -3.025 0.224 1.405; O -1.971 -1.484 -2.864; H -1.729 -0.590 -2.547; H -2.903 -1.581 -2.564; O -1.854 2.018 3.183; H -1.229 2.041 2.428; H -2.687 1.716 2.760; O -1.980 -3.349 1.127; H -2.910 -3.392 0.802; H -2.064 -3.233 2.100; O 3.311 0.399 2.481; H 3.274 1.070 3.182; H 3.993 -0.224 2.778; O -4.563 -1.393 -1.785; H -4.444 -0.436 -1.537; H -5.320 -1.417 -2.390; O -3.971 1.162 -1.100; H -4.309 1.864 -1.702; H -2.999 1.127 -1.240; O -4.602 -3.147 0.293; H -5.166 -3.900 0.061; H -4.643 -2.526 -0.479; O -4.935 3.158 -2.766; H -5.081 2.854 -3.676; H -5.802 3.487 -2.479; O -0.747 -0.386 4.099; H -1.421 -1.099 4.002; H -1.206 0.451 3.849"}], "notes_on_the_results": {"doubts": ["[SbF₂(OH)(H₂O)₂]: In a cluster with outer waters: It has an imaginary wavenumber of 107i cm⁻¹, which was counted as real, so it may not be a minimum."]}, "run_times": ["a search by a learned potential (OrbMol-v2, with a cheap continuum), with single points by B3LYP-D4 in C-PCM water in PySCF, 4 runs (2 to 9 atoms): 18 to 42 s each on 8 vCPUs (AMD EPYC, Intel Xeon).", "relaxation of the likeliest forms by B3LYP-D4 in C-PCM water, in PySCF, 6 runs (2 to 12 atoms): 16 to 212 s each on 4 vCPUs (AMD EPYC, Intel Xeon).", "a search by a learned potential (OrbMol-v2, with a cheap continuum), with single points and forces by B3LYP-D4 in C-PCM water in PySCF, 2 runs (11 to 12 atoms): 80 to 119 s each on 8 vCPUs (AMD EPYC).", "vibrations by B3LYP-D4 in C-PCM water, in PySCF, 8 runs (2 to 12 atoms): 5 to 258 s each on 4 vCPUs (AMD EPYC, Intel Xeon).", "def2-TZVPD single points in PySCF, in four functionals in SMD water, and in ωB97M-V also in C-PCM and a vacuum, 13 runs (2 to 12 atoms): 9 to 169 s each on 4 vCPUs (AMD EPYC, Intel Xeon).", "a search for forms with more bound waters by a learned potential (OrbMol-v2, with a cheap continuum), with single points by B3LYP-D4 in C-PCM water in PySCF, 2 runs (11 to 12 atoms): 32 to 40 s each on 8 vCPUs (AMD EPYC).", "a search of outer waters by a learned potential (OrbMol-v2, with a cheap continuum), 11 runs (38 to 48 atoms): 374 to 1,074 s each on 32 vCPUs (AMD EPYC, Intel Xeon).", "relaxation with outer waters by B3LYP-D4 in C-PCM water, in PySCF, 11 runs (38 to 48 atoms): 313 to 899 s each on 16 vCPUs (AMD EPYC, Intel Xeon).", "def2-TZVPD single points in PySCF, in three functionals in SMD water, 8 runs (41 to 48 atoms): 499 to 898 s each on 16 vCPUs (AMD EPYC, Intel Xeon).", "vibrations with outer waters by B3LYP-D4 in C-PCM water, in PySCF, 6 runs (38 to 47 atoms): 856 to 1,622 s each on 32 vCPUs (AMD EPYC, Intel Xeon).", "def2-TZVPD single points in PySCF, in three functionals in SMD water, 3 runs (38 atoms): 551 to 857 s each on 8 vCPUs (AMD EPYC, Intel Xeon)."]}